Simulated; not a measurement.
{"formula": "ScSbO4", "space_group": "Cmmm", "property": "band gap", "method": {"name": "HSE06, without phonons or spin–orbit coupling, but for the values that name the coupling", "program": "dft", "known_error": "In our tests on 31 oxides and halides of Zn, Cd, Ga, In, Ge, Sn or Sb, HSE06's gap was nearly always narrower than the measured one, by 0.55 eV on average."}, "notes": ["The change that spin–orbit coupling makes to the gap is from HSE06 made self-consistent with it."], "structure": {"cell": {"a": 6.598, "b": 6.88, "c": 3.136}, "sites": [["Sc", "2a", 0, 0, 0], ["Sb", "2c", 0.5, 0, 0.5], ["O", "4h", 0.205, 0, 0.5], ["O", "4i", 0, 0.3129, 0]], "relaxed_in": "r²SCAN", "starting_structure": "a calculated one, made by putting other elements into a structure from the Materials Project or the Crystallography Open Database and relaxing it with the learned potential PET-OMat"}, "values": {"band_gap_eV": 3.46, "gap_type": "direct", "valence_top_at": "Γ", "conduction_bottom_at": "Γ", "least_direct_gap_eV": 3.46, "band_gap_with_spin_orbit_eV": 3.46, "least_direct_gap_with_spin_orbit_eV": 3.46}, "ground_state": {"method": "r²SCAN", "program": "dft", "energy_above_hull_meV_per_atom": 0, "band_gap_eV": 2.35, "band_gap_with_spin_orbit_eV": 2.35, "magnetic_order": "none"}, "run_times": {"this_property": ["HSE06 single point with band energies (6 atoms, 128 k-points, bands at 1 k-point): 13 s on 16 vCPUs (Intel Xeon).", "HSE06 single point (6 atoms, 54 k-points): 5 s on 16 vCPUs (AMD EPYC).", "HSE06+SOC single point (6 atoms, 54 k-points): 18 s on 16 vCPUs (AMD EPYC).", "Together these used 9.6 vCPU-minutes."]}}